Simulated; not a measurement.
{"property": "energy of a planar fault", "host": "InP", "host_structure": "zinc-blende", "fault": "antiphase boundary on (1 1 0)", "condition": "+2% of biaxial strain", "series": ["The antiphase boundary on (1 1 0) in zinc-blende InP, by biaxial strain"], "definition": "The energy is the excess over the perfect crystal, for each unit of the fault's area. The two elements change places across the boundary, so that as built like atoms bond, as many of each. As it relaxed, its two sides moved 0.6 Å sideways from the ideal structure's. The strain lies in the fault's plane, and the crystal is free along the normal.", "method": "r²SCAN, with plane waves and PAW, in a periodic cell of 56 atoms with no vacuum, and two boundaries in its 58 Å. Its structure was searched for in the unstrained neutral crystal. The learned potential PET-MAD relaxed 4 shaken starts, and 4 in cells doubled in the plane. r²SCAN relaxed the ideal structure, the potential's lowest and a shake of the best, with the atoms and the cell's third vector free. No atom was added or removed. The best was then shaken and relaxed again with the biaxial strain, so a quite different form that this favours would be missed. The plane waves faded out smoothly about a cutoff of 360 eV, with Gaussian smearing of 0.01 eV, and energies are taken to zero width. It was relaxed on 6×5×1 k-points, and its energy is on 11×8×1. The DFT code's search for lower electronic states ran on each final structure, and included magnetic ones. HSE06, PBEsol and LDA repeated it as single points on r²SCAN's structures, at 300, 300 and 300 eV. The structures were scaled by 0.995 for PBEsol and 0.987 for LDA, which brings the pure host to that functional's own volume. HSE06 took the coarser mesh, and its energies add r²SCAN's change from that to the finer one. TASK gave band edges alone. There is no spin–orbit coupling, and no vibration or temperature. Neighbours are listed out to 3.12 Å, or to 1.22 times the nearest one's distance if that is more.", "known_errors": "Boundaries of this sort haven't been checked against measurements. Cells half as long again moved 14 faults' energies by 1.2 mJ/m² (0.5%) on average, and at most by 9 (2.5%). A search with about three times the starts changed none of 19 boundaries drawn at random. The effect of strain or of carriers hasn't been checked against measurements.", "fault_energy_mJ_per_m2": {"r2SCAN": 443, "HSE06": 437, "PBEsol": 360, "LDA": 357}, "agreement": "The methods agree on the sign. They span 86, or 22% of their mean size.", "band_edges": {"about": "These are one-electron levels of the repeated cell, with no exciton. Each shift is from the perfect crystal's edge, aligned by the atoms' potentials midway between faults, and a narrowing over the gap means that the bands overlap. r²SCAN looked for the edges at the crystal's valleys and along lines of the plane's zone, and the other functionals took its best k-points, which are in the cell's first two reciprocal vectors. A share is a level's within 4 Å of a fault's middle, where 29% of the atoms lie. A level that the fault binds weakly or repels depends on the faults' spacing. A shift away from the gap comes from the repetition, and a lone fault has none. Against 12 measured falls of an exciton's energy at stacking faults, HSE06's narrowing had a median error of 23% (0.03 eV). It was within 15% for six of seven faults in 4H-SiC and 78% too large for the (4,1) fault, and 31 to 52% too small in GaN, ZnO and GaAs. Other boundaries' levels weren't checked. Cells half as long again moved five narrowings by 0.02 eV (14%) on average, and more than doubled 3C-SiC's, which is polar.", "HSE06": {"perfect_gap_eV": 1.033, "narrowing_eV": 0.337, "last_filled_level": {"shift_eV": 0.361, "share_near_a_fault": 0.55, "k_in_the_plane": [0.0, 0.0]}, "first_empty_level": {"shift_eV": 0.025, "share_near_a_fault": 0.23, "k_in_the_plane": [0.0, 0.0]}}, "r2SCAN": {"perfect_gap_eV": 0.722, "narrowing_eV": 0.305, "last_filled_level": {"shift_eV": 0.325, "share_near_a_fault": 0.53, "k_in_the_plane": [0.025, 0.0]}, "first_empty_level": {"shift_eV": 0.02, "share_near_a_fault": 0.24, "k_in_the_plane": [0.0, 0.0]}}, "TASK": {"perfect_gap_eV": 1.474, "narrowing_eV": 0.43, "last_filled_level": {"shift_eV": 0.434, "share_near_a_fault": 0.6, "k_in_the_plane": [0.0, 0.0]}, "first_empty_level": {"shift_eV": 0.004, "share_near_a_fault": 0.24, "k_in_the_plane": [0.0, 0.0]}}, "agreement_on_the_narrowing": "The methods agree on the sign. They span 0.125, or 35% of their mean size."}, "at_the_fault_r2SCAN": {"energy_for_each_cell_of_the_plane_meV": 709.0, "area_of_that_cell_ang2": 25.67, "on_the_coarser_mesh_mJ_per_m2": 442, "expansion_along_the_normal_ang": 0.015, "nearest_inequivalent_atoms": [{"element": "In", "height_ang": -5.2, "neighbours_ang": "1 P at 2.554, 1 P at 2.563, 2 P at 2.592", "bader_charge_e": 0.97}, {"element": "P", "height_ang": -5.12, "neighbours_ang": "2 In at 2.584, 2 In at 2.592", "bader_charge_e": -0.97}, {"element": "P", "height_ang": -3.15, "neighbours_ang": "1 In at 2.554, 1 In at 2.566, 2 In at 2.587", "bader_charge_e": -0.98}, {"element": "In", "height_ang": -3.06, "neighbours_ang": "3 P at 2.587, 1 P at 2.629", "bader_charge_e": 0.97}, {"element": "In", "height_ang": -1.0, "neighbours_ang": "1 P at 2.566, 2 P at 2.630, 1 In at 2.770", "bader_charge_e": 0.67}, {"element": "P", "height_ang": -0.99, "neighbours_ang": "1 P at 2.226, 3 In at 2.630", "bader_charge_e": -0.66}]}, "perfect_crystal_r2SCAN": {"space_group": "F-43m (216)", "unstrained_cell_to_which_the_indices_refer": {"a_ang": 5.907, "b_ang": 5.907, "c_ang": 5.907, "alpha": 90.0, "beta": 90.0, "gamma": 90.0}, "bulk_modulus_at_fixed_shape_and_sites_GPa": 68, "unstrained_gap_eV": 1.03, "stress_xx_yy_zz_GPa_tension_positive": [3.0, 2.3, 0.0], "atoms": [{"element": "In", "neighbours_ang": "2 P at 2.571, 2 P at 2.592", "bader_charge_e": 0.97}, {"element": "P", "neighbours_ang": "2 In at 2.571, 2 In at 2.592", "bader_charge_e": -0.97}]}, "structure_r2SCAN": {"space_group": "Pnnm (58)", "cell_ang": [[4.26, 0.0, 0.0], [0.0, 6.025, 0.0], [0.0, 0.0, 57.767]], "atoms_ang": ["In 2.129 3.350 1.014", "P -0.001 4.826 1.029", "In -0.001 0.337 3.094", "P 2.129 1.813 3.074", "In 2.129 3.350 5.131", "P -0.001 4.828 5.161", "In -0.001 0.337 7.231", "P 2.129 1.812 7.186", "In 2.129 3.355 9.232", "P -0.001 4.829 9.310", "In -0.001 0.360 11.375", "P 2.129 1.825 11.278", "In 2.129 3.221 13.431", "P -0.001 4.763 13.445", "P -0.001 -0.236 15.420", "In 2.129 1.306 15.434", "P 2.129 2.702 17.588", "In -0.001 4.167 17.490", "P -0.001 -0.302 19.555", "In 2.129 1.172 19.633", "P 2.129 2.715 21.679", "In -0.001 4.190 21.634", "P -0.001 -0.301 23.704", "In 2.129 1.177 23.734", "P 2.129 2.714 25.791", "In -0.001 4.191 25.771", "P -0.001 -0.299 27.836", "In 2.129 1.177 27.851", "P 2.129 2.713 29.913", "In -0.001 4.190 29.897", "P -0.001 -0.298 31.958", "In 2.129 1.178 31.977", "P 2.129 2.712 34.044", "In -0.001 4.189 34.014", "P -0.001 -0.297 36.069", "In 2.129 1.178 36.115", "P 2.129 2.710 38.193", "In -0.001 4.185 38.115", "P -0.001 -0.311 40.161", "In 2.129 1.154 40.259", "P 2.129 2.776 42.328", "In -0.001 4.319 42.315", "In -0.001 0.208 44.317", "P 2.129 1.751 44.304", "In 2.129 3.373 46.373", "P -0.001 4.838 46.471", "In -0.001 0.343 48.516", "P 2.129 1.817 48.439", "In 2.129 3.349 50.517", "P -0.001 4.824 50.563", "In -0.001 0.338 52.618", "P 2.129 1.815 52.588", "In 2.129 3.349 54.654", "P -0.001 4.825 54.674", "In -0.001 0.337 56.735", "P 2.129 1.814 56.719"]}, "run_times": ["r²SCAN relaxation of the perfect crystal, in the DFT code (2 atoms): 7 s on 8 vCPUs (AMD EPYC).", "a search of a boundary's structures on the learned potential PET-MAD (56 atoms): 46 s on 16 vCPUs (AMD EPYC).", "r²SCAN relaxation of a fault, with single points of it and of the perfect crystal, in the DFT code (56 atoms): 453 s on 16 vCPUs (AMD EPYC).", "r²SCAN relaxation of a fault under its strain or carriers, with single points of it and of the perfect crystal, in the DFT code (56 atoms): 344 s on 16 vCPUs (AMD EPYC).", "HSE06 single points on r²SCAN's structures, in the DFT code (56 atoms): 412 s on 16 vCPUs (AMD EPYC).", "PBEsol search for the perfect crystal's volume, in the DFT code (2 atoms): 4 s on 8 vCPUs (AMD EPYC).", "PBEsol single points on r²SCAN's structures, in the DFT code (56 atoms): 155 s on 16 vCPUs (AMD EPYC).", "LDA search for the perfect crystal's volume, in the DFT code (2 atoms): 4 s on 8 vCPUs (AMD EPYC).", "LDA single points on r²SCAN's structures, in the DFT code (56 atoms): 138 s on 16 vCPUs (Intel Xeon).", "TASK single points on r²SCAN's structures, in the DFT code (56 atoms): 316 s on 16 vCPUs (AMD EPYC)."]}